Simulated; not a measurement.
{"material": "amorphous SiO₂/largely crystalline HfO₂ with an oxide layer of 75% Ge and 25% Zr", "family": "dipole layers between amorphous silica and largely crystalline hafnia", "design": {"dopant": "Zr", "codopant": "Ge", "share": 75}, "added_cations_1e14_per_cm2": {"Ge": 5.44, "Zr": 1.81}, "method": "Learned potentials made this structure. NEP89 quenched the two films, and PET-MAD relaxed them, and then, with every mass set to 25 u, melted the middle of the stack at 5000 K, held it at 3200 K for 4.5 ps, cooled it to 1400 K in 9 ps and then to 100 K, and relaxed it. r²SCAN at 500 eV (PAW, Γ point, dipole correction) then relaxed it for up to 12 steps, towards 0.12 eV/Å. Atoms tagged 0 stayed where the potentials put them, and those tagged 2 moved as one body. The undoped stacks' and crystalline oxides' values were calculated beforehand in the DFT code, with the same PAW files. A threshold shift is the vacuum step of a blank, which is the same stack with a layer of HfO₂, less this stack's.", "check_against_measurements": "This method missed its check: for six elements, differences between mean shifts were 0.32 V off, where 0.25 was allowed and predicting no change gives 0.44. That supports a large change's direction, and not its size. The other quantities are unchecked. No measured shift was compared for Ge. No measured shift was compared for Zr.", "limits": "There is no silicon channel, gate metal or fixed charge, and the layer was put at the interface by hand. The potentials have no explicit long-range electrostatics. PET-MAD's energies favour large dipoles more than r²SCAN's do, so it probably exaggerates differences between layers. The slab's free faces can set its gap. The melt's height is fixed by an assumed volume for each oxide, which the added thickness mostly repeats.", "note": "This is one small glass. Its step scatters from glass to glass by 0.6 to 1.2 V, depending on the layer, so only the mean of many is a prediction. A state's shares are as the DFT code divides it among the atoms, and another division would give other shares.", "zero_of_the_shifts": "The blank only adds HfO₂ to HfO₂, which should shift nothing, yet its vacuum step lies 0.26 ± 0.05 V from that of the stack with no layer, for an unknown cause. So the zero of these shifts is unsure by about that much, and those from the blank were mostly more negative than the measured ones. This layer's mean shift is negative from the blank and positive from the stack with no layer, so the calculation doesn't show which way it moves a threshold.", "threshold_shift_of_all_cells_V": {"mean": -0.076, "standard_error": 0.07, "cells": 124, "mean_from_the_stack_with_no_layer": 0.179}, "r2SCAN": {"vacuum_step_hafnia_less_silica_eV": -0.88, "slab_gap_eV": 4.081, "highest_filled_state_shares": {"O": 0.96, "Si": 0.0, "Hf": 0.04, "Ge": 0.0, "Zr": 0.0}, "lowest_empty_state_shares": {"O": 0.57, "Si": 0.03, "Hf": 0.21, "Ge": 0.17, "Zr": 0.02}, "threshold_shift_V": -0.981, "largest_force_left_eV_per_angstrom": 0.101, "dopants": {"Ge": {"effective_coordination_number": 4.29, "oxygen_bond_angstrom": 1.776, "share_of_its_oxygens_on_Si": 0.28, "share_of_its_oxygens_on_Hf": 0.72}, "Zr": {"effective_coordination_number": 4.69, "oxygen_bond_angstrom": 2.067, "share_of_its_oxygens_on_Si": 0.4, "share_of_its_oxygens_on_Hf": 0.6}}, "Si_O_Si_bridges": 38, "oxygens_on_one_Si": 20, "O_O_bonds": 0}, "structure_from_the_learned_potentials": {"cell_angstrom": [10.5, 10.5, 29.0], "elements": "O O O O Si O Si O O O O O Si O O Si Si Si O Si Si O O O Si O Si O O Si O O O Si O O O O O Si Si O O Si O O O O O Si Si O O O O O O Si Si O Si O O O Si Si O O Si O O Si O Hf Hf O O O O O O O O O O O O Hf O O Hf Hf O O O Hf Hf O O Hf O Hf Hf O Hf Hf Hf Hf O O Hf O Hf O O O O O O O O O O Hf O O O O Hf Hf Hf Hf O O O O Hf O Hf O O Hf O O O O O Ge O O O O O O O Zr O Ge O O Ge Zr O O Ge Ge O Ge", "tags": "010011110010000101000110111100010010000011101100100010111111000110101101212112222211122112221222111211121121112222121111211121222112122222212111111111111111111111111111", "positions_angstrom": [[7.958, 3.794, 7.542], [6.037, 8.372, 9.878], [5.118, 6.359, 5.242], [9.864, 5.05, 5.992], [3.001, 9.479, 9.538], [1.122, 2.728, 9.81], [4.496, 4.307, 9.908], [3.527, 8.64, 15.338], [9.252, 0.925, 7.694], [0.346, 1.408, 5.561], [0.028, 8.095, 13.43], [6.62, 9.999, 7.556], [1.799, 3.466, 8.505], [5.679, 4.941, 7.331], [5.818, 0.955, 5.383], [10.321, 6.732, 14.372], [1.825, 1.175, 6.238], [4.934, 7.33, 10.491], [1.164, 7.209, 6.449], [4.845, 2.131, 5.934], [5.746, 4.946, 5.698], [6.017, 3.757, 9.575], [4.23, 3.673, 11.367], [1.703, 10.051, 6.244], [0.989, 1.211, 10.439], [6.789, 9.967, 14.59], [7.487, 7.026, 11.872], [5.821, 6.92, 11.797], [5.318, 7.782, 7.572], [0.31, 5.913, 7.023], [3.46, 8.271, 5.897], [1.965, 5.199, 11.284], [8.858, 8.914, 8.723], [5.643, 9.071, 8.505], [3.508, 8.211, 10.538], [2.117, 8.838, 8.323], [7.311, 4.863, 5.234], [4.976, 3.59, 5.182], [1.847, 2.175, 7.526], [2.095, 8.552, 6.724], [9.395, 7.492, 9.369], [9.386, 0.711, 16.971], [7.905, 0.646, 10.004], [9.296, 1.217, 6.064], [4.538, 5.28, 15.949], [3.338, 3.824, 8.894], [4.357, 10.012, 8.823], [9.771, 6.56, 8.049], [8.218, 6.936, 10.404], [6.4, 3.652, 8.015], [5.002, 7.804, 5.972], [8.697, 2.614, 5.488], [0.203, 7.582, 10.333], [8.28, 0.032, 5.515], [10.433, 0.216, 9.771], [2.308, 2.682, 13.149], [9.048, 6.334, 15.264], [9.025, 0.022, 9.01], [5.535, 0.282, 13.835], [8.833, 0.218, 13.126], [6.719, 10.214, 5.919], [3.318, 1.574, 5.66], [5.481, 2.404, 7.444], [6.17, 1.252, 12.73], [1.056, 1.664, 13.419], [8.514, 4.124, 6.046], [2.335, 0.235, 10.344], [6.064, 8.851, 5.294], [4.817, 5.307, 14.378], [4.518, 0.875, 14.926], [1.253, 4.799, 7.756], [8.221, 9.425, 13.855], [6.276, 2.418, 21.994], [9.782, 6.608, 17.124], [7.741, 2.416, 23.387], [4.889, 2.418, 17.938], [7.851, 9.213, 18.604], [1.023, 5.919, 21.997], [1.024, 9.423, 21.994], [1.026, 2.422, 22.004], [8.999, 9.432, 21.796], [3.787, 7.672, 23.753], [7.215, 1.584, 19.634], [5.284, 6.196, 18.267], [2.929, 7.071, 17.798], [6.593, 4.164, 23.816], [3.75, 9.433, 21.798], [6.845, 7.531, 18.744], [0.104, 8.47, 17.821], [3.786, 4.17, 23.764], [5.163, 7.667, 22.288], [7.746, 5.916, 23.386], [2.49, 7.471, 20.192], [1.348, 7.671, 23.806], [9.002, 2.42, 21.805], [5.157, 0.669, 22.286], [7.799, 9.828, 16.761], [2.541, 7.958, 13.111], [6.42, 0.761, 16.89], [10.407, 0.672, 22.289], [4.527, 0.685, 20.152], [4.59, 7.17, 16.604], [3.787, 9.346, 19.756], [6.599, 7.667, 23.812], [3.796, 5.92, 19.604], [9.1, 2.279, 19.654], [7.746, 9.42, 23.383], [3.723, 2.523, 19.63], [10.288, 0.742, 19.981], [1.852, 10.364, 16.401], [2.496, 5.919, 23.383], [6.273, 9.418, 21.998], [2.494, 2.42, 23.391], [9.033, 4.171, 23.76], [1.896, 9.555, 19.125], [1.342, 0.669, 23.815], [0.221, 2.502, 18.105], [10.178, 4.002, 20.072], [2.439, 4.23, 19.133], [0.59, 6.176, 18.752], [9.033, 0.668, 23.761], [5.137, 7.771, 20.144], [4.802, 4.178, 20.162], [9.573, 2.797, 16.227], [6.59, 0.669, 23.812], [8.064, 3.024, 17.752], [3.784, 0.672, 23.76], [1.345, 4.173, 23.818], [10.411, 7.672, 22.284], [0.71, 0.398, 18.083], [7.911, 1.378, 11.85], [10.41, 4.168, 22.292], [6.441, 8.042, 16.81], [9.0, 5.922, 21.8], [9.038, 7.673, 23.753], [3.753, 5.917, 21.8], [2.495, 9.424, 23.381], [3.751, 2.424, 21.806], [5.158, 4.165, 22.291], [8.965, 9.053, 15.246], [6.274, 5.915, 22.001], [1.502, 9.054, 14.817], [4.417, 9.495, 17.824], [8.304, 3.618, 14.964], [8.155, 3.263, 12.167], [2.577, 1.438, 18.271], [8.046, 5.852, 12.812], [0.709, 4.32, 18.648], [10.432, 4.601, 16.996], [5.209, 6.969, 14.337], [0.863, 7.189, 15.59], [3.435, 5.194, 13.565], [8.277, 6.334, 18.329], [4.523, 5.937, 9.827], [5.948, 4.365, 13.775], [1.17, 6.906, 11.922], [1.55, 0.155, 13.703], [6.617, 2.046, 18.071], [0.363, 5.654, 13.304], [4.829, 9.596, 12.922], [4.154, 8.227, 13.703], [3.88, 0.583, 16.822], [7.803, 8.395, 12.679], [0.366, 1.556, 11.913], [1.51, 7.771, 18.702], [2.841, 4.106, 12.33], [0.196, 2.215, 14.673], [7.684, 4.284, 13.495]]}, "structure_after_r2SCAN": {"cell_angstrom": [10.5, 10.5, 29.0], "elements": "O O O O Si O Si O O O O O Si O O Si Si Si O Si Si O O O Si O Si O O Si O O O Si O O O O O Si Si O O Si O O O O O Si Si O O O O O O Si Si O Si O O O Si Si O O Si O O Si O Hf Hf O O O O O O O O O O O O Hf O O Hf Hf O O O Hf Hf O O Hf O Hf Hf O Hf Hf Hf Hf O O Hf O Hf O O O O O O O O O O Hf O O O O Hf Hf Hf Hf O O O O Hf O Hf O O Hf O O O O O Ge O O O O O O O Zr O Ge O O Ge Zr O O Ge Ge O Ge", "tags": "010011110010000101000110111100010010000011101100100010111111000110101101212112222211122112221222111211121121112222121111211121222112122222212111111111111111111111111111", "positions_angstrom": [[7.958, 3.794, 7.542], [6.056, 8.377, 9.873], [5.118, 6.359, 5.242], [9.864, 5.05, 5.992], [3.006, 9.468, 9.537], [1.111, 2.726, 9.801], [4.503, 4.3, 9.924], [3.62, 8.557, 15.367], [9.252, 0.925, 7.694], [0.346, 1.408, 5.561], [0.121, 8.065, 13.419], [6.62, 9.999, 7.556], [1.799, 3.466, 8.505], [5.679, 4.941, 7.331], [5.818, 0.955, 5.383], [10.414, 6.712, 14.377], [1.825, 1.175, 6.238], [4.966, 7.334, 10.505], [1.164, 7.209, 6.449], [4.845, 2.131, 5.934], [5.746, 4.946, 5.698], [6.021, 3.75, 9.573], [4.262, 3.652, 11.379], [1.703, 10.051, 6.244], [0.994, 1.22, 10.463], [6.942, 9.966, 14.598], [7.534, 7.008, 11.895], [5.861, 6.945, 11.815], [5.318, 7.782, 7.572], [0.31, 5.913, 7.023], [3.46, 8.271, 5.897], [2.042, 5.191, 11.337], [8.858, 8.914, 8.723], [5.643, 9.071, 8.505], [3.53, 8.208, 10.528], [2.117, 8.838, 8.323], [7.311, 4.863, 5.234], [4.976, 3.59, 5.182], [1.847, 2.175, 7.526], [2.095, 8.552, 6.724], [9.412, 7.495, 9.375], [9.518, 0.717, 17.038], [7.815, 0.63, 9.943], [9.296, 1.217, 6.064], [4.625, 5.228, 16.005], [3.334, 3.835, 8.908], [4.357, 10.012, 8.823], [9.771, 6.56, 8.049], [8.239, 6.938, 10.41], [6.4, 3.652, 8.015], [5.002, 7.804, 5.972], [8.697, 2.614, 5.488], [0.23, 7.573, 10.323], [8.28, 0.032, 5.515], [10.352, 0.274, 9.86], [2.434, 2.676, 13.242], [9.132, 6.365, 15.281], [8.995, 0.027, 9.012], [5.636, 0.205, 13.857], [8.895, 0.2, 13.001], [6.719, 10.214, 5.919], [3.318, 1.574, 5.66], [5.481, 2.404, 7.444], [6.21, 1.195, 12.733], [1.193, 1.631, 13.466], [8.514, 4.124, 6.046], [2.311, 0.216, 10.318], [6.064, 8.851, 5.294], [4.923, 5.251, 14.436], [4.634, 0.789, 14.963], [1.253, 4.799, 7.756], [8.362, 9.431, 13.833], [6.396, 2.408, 22.032], [9.915, 6.59, 17.142], [7.861, 2.406, 23.425], [5.034, 2.4, 17.993], [8.012, 9.211, 18.6], [1.143, 5.909, 22.036], [1.144, 9.413, 22.032], [1.146, 2.412, 22.042], [9.119, 9.422, 21.835], [3.907, 7.662, 23.791], [7.348, 1.578, 19.668], [5.427, 6.2, 18.296], [3.056, 7.032, 17.821], [6.714, 4.154, 23.854], [3.87, 9.423, 21.836], [6.981, 7.55, 18.754], [0.25, 8.43, 17.804], [3.906, 4.16, 23.802], [5.283, 7.657, 22.326], [7.866, 5.905, 23.424], [2.625, 7.455, 20.219], [1.469, 7.661, 23.844], [9.122, 2.409, 21.843], [5.277, 0.659, 22.324], [7.941, 9.826, 16.759], [2.639, 7.9, 13.118], [6.56, 0.752, 16.919], [10.528, 0.662, 22.327], [4.654, 0.668, 20.189], [4.722, 7.13, 16.638], [3.906, 9.33, 19.797], [6.719, 7.656, 23.85], [3.942, 5.911, 19.644], [9.24, 2.263, 19.699], [7.866, 9.41, 23.421], [3.863, 2.518, 19.682], [10.434, 0.738, 20.021], [1.996, 10.342, 16.441], [2.616, 5.909, 23.421], [6.393, 9.408, 22.036], [2.614, 2.41, 23.43], [9.153, 4.16, 23.798], [2.015, 9.532, 19.148], [1.462, 0.658, 23.854], [0.366, 2.505, 18.141], [10.304, 3.997, 20.109], [2.568, 4.219, 19.176], [0.711, 6.162, 18.789], [9.153, 0.658, 23.8], [5.265, 7.769, 20.172], [4.932, 4.172, 20.195], [9.708, 2.793, 16.267], [6.71, 0.659, 23.85], [8.194, 3.03, 17.77], [3.904, 0.662, 23.798], [1.465, 4.162, 23.856], [10.531, 7.661, 22.323], [0.864, 0.402, 18.123], [7.901, 1.36, 11.796], [10.53, 4.158, 22.33], [6.57, 8.054, 16.822], [9.12, 5.911, 21.839], [9.158, 7.662, 23.792], [3.873, 5.906, 21.838], [2.615, 9.413, 23.42], [3.871, 2.414, 21.844], [5.278, 4.155, 22.33], [9.173, 9.153, 15.214], [6.394, 5.904, 22.039], [1.608, 9.04, 14.89], [4.536, 9.479, 17.858], [8.472, 3.615, 14.966], [8.209, 3.218, 12.184], [2.72, 1.418, 18.334], [8.078, 5.806, 12.799], [0.841, 4.314, 18.688], [10.57, 4.593, 17.02], [5.331, 6.904, 14.381], [0.98, 7.147, 15.577], [3.554, 5.174, 13.602], [8.4, 6.343, 18.338], [4.56, 5.93, 9.86], [6.051, 4.288, 13.857], [1.228, 6.906, 11.924], [1.68, 0.114, 13.729], [6.766, 2.04, 18.101], [0.435, 5.627, 13.306], [4.951, 9.494, 12.98], [4.238, 8.132, 13.739], [4.052, 0.593, 16.889], [7.896, 8.348, 12.725], [0.504, 1.58, 11.969], [1.645, 7.743, 18.725], [2.91, 4.099, 12.389], [0.332, 2.148, 14.734], [7.778, 4.245, 13.518]]}, "run_times": ["melt and quench of 2 cells with the learned potential PET-MAD, 64 runs (168 atoms): 2,061 to 5,232 s each on 4 vCPUs (AMD EPYC, Intel Xeon).", "r²SCAN relaxation, 128 runs (168 atoms): 105 to 713 s each on 16 vCPUs (AMD EPYC, Intel Xeon).", "HSE06 single point, 3 runs (168 atoms): 410 to 518 s each on 16 vCPUs (AMD EPYC)."]}